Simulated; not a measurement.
{"formula": "Ir2Cu2Zn3", "space_group": "P-1", "property": "relaxed structure and formation energy", "method": {"name": "r²SCAN", "program": "dft", "known_error": "On alloys and other crystals with few anions or none in our tests, it missed measured formation enthalpies by 0.05 eV per atom and volumes by 1.5% on average. Its competing phases and elements may have used any of our builds. Put on one zero, their energies agreed within 0.13 meV per atom in nine of ten, but about one magnetic run in fifty ended in another state."}, "notes": ["A learned potential took the relaxation's first steps, and DFT finished it. No distortion of lower symmetry was looked for, except any that an order of spins or orbitals brings, so the crystal may be unstable against one.", "The values with spin–orbit coupling rest on a further run, with no atom moved. All the others leave it out.", "The hull is built from a list of measured and predicted phases of these elements, in the same method. Most of those were relaxed by a learned potential and then loosely by DFT, which in a few left the potential's cell as it was.", "In our tests the cohesive energies of 22 transition metals missed by 0.4 eV per atom on average, and a compound carries its elements' errors in proportion.", "The states at the Fermi level are averaged over about 0.1 eV.", "A label such as Zn1 counts that element's sites, in the structure's order.", "The formation energy is relative to fcc Ir, fcc Cu and hcp Zn.", "Our list of phases has no other structure of this formula, so none was compared."], "structure": {"cell": {"a": 4.479, "b": 4.636, "c": 4.663, "alpha": 98.44, "beta": 99.16, "gamma": 100.34}, "sites": [["Ir", "2i", 0.416, 0.8662, 0.7152], ["Cu", "2i", 0.2807, 0.5702, 0.1435], ["Zn", "1a", 0, 0, 0], ["Zn", "2i", 0.1602, 0.3054, 0.5782]], "relaxed_in": "r²SCAN", "before_relaxation": {"source": "a calculated one from the Alexandria database", "space_group": "P-1", "cell": {"a": 4.551, "b": 4.684, "c": 4.714, "alpha": 98.56, "beta": 99.35, "gamma": 99.93}, "sites": [["Ir", "2i", 0.4156, 0.8664, 0.7141], ["Cu", "2i", 0.2827, 0.5722, 0.143], ["Zn", "1a", 0, 0, 0], ["Zn", "2i", 0.1594, 0.3052, 0.5766]]}}, "values": {"formation_energy_eV_per_atom": -0.111, "energy_above_hull_meV_per_atom": 89, "cohesive_energy_eV_per_atom": 3.89, "band_gap_eV": 0.0, "states_at_fermi_level_per_eV_per_atom": 0.45, "unenhanced_sommerfeld_coefficient_mJ_per_K2_per_mol_of_atoms": 1.05, "density_g_per_cm3": 12.7, "volume_Å3_per_atom": 13.22, "magnetic_order": "none", "formation_energy_with_spin_orbit_eV_per_atom": -0.109, "band_gap_with_spin_orbit_eV": 0.0, "states_at_fermi_level_with_spin_orbit_per_eV_per_atom": 0.44, "dimensions_of_bonding": 3, "is_polar": false, "nearest_neighbours_Å": {"Cu–Zn": 2.55, "Ir–Zn": 2.57}, "neighbours": {"Ir": "6 Zn at 2.57 to 2.68 Å, 2 Ir at 2.65 and 2.69 Å and 4 Cu (1 at 2.65, 1 at 2.67 and 2 at 2.73 Å) [cuboctahedron]", "Cu": "6 Zn at 2.55 to 2.67 Å, 2 Cu at 2.57 and 2.67 Å and 4 Ir (1 at 2.65, 1 at 2.67 and 2 at 2.73 Å) [cuboctahedron]", "Zn1": "4 Ir (2 at 2.57 and 2 at 2.66 Å), 4 Cu at 2.65 Å and 4 Zn (2 at 2.70 and 2 at 2.77 Å) [cuboctahedron]", "Zn2": "4 Cu at 2.55 to 2.67 Å, 4 Ir at 2.59 to 2.68 Å and 4 Zn at 2.61 to 2.87 Å [cuboctahedron]"}, "lowest_mixture_of_other_formulas": [{"formula": "IrCuZn2", "space_group": "P4/mmm", "share_of_atoms": 0.571, "formation_energy_eV_per_atom": -0.231, "structure_is_from": "Alexandria"}, {"formula": "IrZn", "space_group": "C2/m", "share_of_atoms": 0.286, "formation_energy_eV_per_atom": -0.24, "structure_is_from": "OQMD"}, {"formula": "Cu", "share_of_atoms": 0.143}], "energy_above_that_mixture_meV_per_atom": 89}, "notes_on_the_results": {"notes": ["No lower state came from starting with parallel or opposed spins."]}, "run_times": {"relaxation_and_ground_state": ["The learned potential PET-MAD, first guess at the structure, which DFT may not use (7 atoms): 17 s on 4 vCPUs (AMD EPYC).", "r²SCAN single point, 5 runs (7 atoms): from 14 s (5×5×5 k-mesh, spin-polarised) to 18 s (392 k-points, light settings) on 4 vCPUs, summing to 76 s.", "r²SCAN single point, 9 runs: from 7 s (7 atoms, 392 k-points, spin-polarised, light settings) to 20 s (14 atoms, 192 k-points, spin-polarised, light settings) on 16 vCPUs, summing to 2.1 min.", "r²SCAN relaxation (7 atoms, 490 k-points, 6 steps): 17 s on 16 vCPUs (AMD EPYC).", "r²SCAN single point with band energies (7 atoms, 540 k-points, bands at 1,264 k-points): 20 s on 16 vCPUs (AMD EPYC).", "r²SCAN single point with density of states (7 atoms, 245 k-points, 1,960-point k-mesh for the density of states): 12 s on 16 vCPUs (AMD EPYC).", "r²SCAN+SOC single point with density of states (7 atoms, 245 k-points, 1,960-point k-mesh for the density of states): 45 s on 16 vCPUs (AMD EPYC).", "Together these used 65 vCPU-minutes."]}}